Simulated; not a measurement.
{"formula": "Sr4V2O4(Se2O5)(SeO3)4", "space_group": "Fdd2", "property": "the band gap in LAK, TASK, mTASK or HLE17, semilocal stand-ins for a hybrid", "method": {"name": "a meta-GGA made for gaps, starting from the crystal as relaxed in r²SCAN", "program": "VASP 6.6.1", "settings": {"functional": "LAK"}, "run_in": "LAK", "in_general": "Each meta-GGA is self-consistent on the ground state's structure and magnetic order, without spin–orbit coupling. Against measured gaps, our mean signed errors for s–p semiconductors and for insulators over 4.5 eV were: TASK +0.1 and −0.5 eV, mTASK +0.4 and +0.5, LAK −0.2 and −2.4, HLE17 −0.3 and −1.7, and r²SCAN −0.6 and −2.5. All were low for oxides with empty d shells, and TASK averaged −0.7 in oxides and fluorides. VASP gives the levels, and our own scripts find the band edges. Any check in GPAW calls Libxc through a wrapper of our own for LAK and HLE17, and makes some of its PAW files afresh."}, "structure": {"cell": {"a": 12.15, "b": 25.342, "c": 12.896}, "sites": [["Sr", "16b", 0.1076, 0.2142, 0], ["Sr", "16b", 0.1209, 0.3775, 0.9769], ["V", "16b", 0.1072, 0.1303, 0.2554], ["Se", "16b", 0.0992, 0.0617, 0.9579], ["Se", "16b", 0.1082, 0.4497, 0.7235], ["Se", "16b", 0.1233, 0.0235, 0.507], ["O", "8a", 0, 0, 0.44], ["O", "16b", 0.0156, 0.4236, 0.5312], ["O", "16b", 0.0339, 0.4056, 0.7978], ["O", "16b", 0.0388, 0.2131, 0.5551], ["O", "16b", 0.0474, 0.0524, 0.8367], ["O", "16b", 0.0585, 0.165, 0.1596], ["O", "16b", 0.0696, 0.0504, 0.6146], ["O", "16b", 0.0703, 0.1546, 0.3978], ["O", "16b", 0.0768, 0.2166, 0.802], ["O", "16b", 0.0808, 0.3279, 0.46], ["O", "16b", 0.0871, 0.3706, 0.1891]], "relaxed_in": "r²SCAN", "starting_structure": "a measured one from the Crystallography Open Database"}, "values": {"band_gap_in_LAK_in_eV": 3.06, "excess_of_the_least_direct_gap_over_the_band_gap_in_LAK_in_eV": 0}, "notes_on_the_results": {"notes": ["Band gap in LAK, by VASP, on the structure that r²SCAN gave: 3.06 eV, direct, at Γ.", "Band gap in r²SCAN itself, by our DFT code in the ground state: 3.00 eV, direct, at Γ."]}, "run_times": {"this_calculation": ["VASP, LAK ground state and band-edge search (66 atoms, 9 k-points): 3.4 h on 16 vCPUs (AMD EPYC)."]}}